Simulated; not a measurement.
{"formula": "AlTaO4", "space_group": "I4_1md", "property": "spin–orbit splittings at the band edges", "method": {"name": "r²SCAN with spin–orbit coupling", "program": "dft", "known_error": "In our tests on 11 semiconductors with no atom heavier than tellurium, r²SCAN's split-off energies were typically 5% under the measured ones (in Carrier and Wei, arXiv:cond-mat/0403409), while its gaps are usually too narrow, and its spin splittings have had only one test against measurement (Sakano et al., arXiv:1205.3005)."}, "notes": ["The bands, and so the gap, were made self-consistent with spin–orbit coupling, with no atom moved.", "Coordinates of k are in the reciprocal axes of the conventional cell.", "The remaining notes are on the crystal's structure and ground state.", "In a wide-gap oxide of Ti, V, Nb, Ta, Mo or W, the gap in r²SCAN is typically 0 to 15% below the measured edge of absorption, by our tests."], "structure": {"cell": {"a": 6.468, "c": 5.914}, "sites": [["Al", "4a", 0, 0, 0], ["Ta", "4a", 0, 0, 0.4895], ["O", "8b", 0, 0.1941, 0.7623], ["O", "8b", 0, 0.1997, 0.2486]], "relaxed_in": "r²SCAN", "starting_structure": "a calculated one from the Alexandria database"}, "values": {"r²SCAN_gap_without_the_coupling_eV": 3.22, "r²SCAN_gap_with_the_coupling_eV": 3.18, "valence_top_at": "Γ", "conduction_bottom_at": "near k = (0.05, 0.05, 0)", "valence_spin_splitting_meV": 0, "valence_spin_splitting_coefficient_α_eV_Å": "under 0.05", "conduction_spin_splitting_meV": 37, "conduction_spin_splitting_coefficient_α_eV_Å": 0.27}, "ground_state": {"method": "r²SCAN", "program": "dft", "energy_above_hull_meV_per_atom": 42, "magnetic_order": "none"}, "notes_on_the_results": {"notes": ["Without the coupling, neither edge is a threefold level that lies clear of the other bands, so no split-off energy is given.", "Spins at the valence edge: the band's two branches lie within 1 meV of each other. Near Γ they have no splitting that is linear in k, or one with a coefficient under 0.05 eV Å.", "Spins at the conduction edge: the band's two branches lie 37 meV apart. The edge lies 0.069 Å⁻¹ from Γ, where time reversal makes them meet, and 10 meV lower than the band there. Near Γ they part by 2αk, with a linear coefficient α of 0.27 eV Å across [0 0 1] and next to nothing along it. The spins circle round the point at right angles to k, in Rashba's pattern. Their component along any one axis makes up at most 50% of their squared length, with each direction of k weighted by its splitting squared. Rashba's pattern makes up 100% of the spins' squared length, with the same weights.", "The remaining notes are on the crystal's structure and ground state.", "The crystal lies 42 meV per atom above another structure of this formula, a measured one (COD 9004254) in space group Pbcn."]}, "run_times": {"this_property": ["r²SCAN+SOC single point with band energies (12 atoms, 72 k-points, with a search for the band edges over many further k-points): 22 s on 16 vCPUs (AMD EPYC)."]}}